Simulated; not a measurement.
{"formula": "GdNpRu2", "space_group": "P4/mmm", "property": "Bader charges", "method": {"name": "r²SCAN, with Bader's analysis of the density", "program": "our DFT code", "known_error": "In our tests on over 100 crystals, our DFT code's and VASP's mean charges of an element differed by 0.01 e in the median, and by about 0.3 e at most, in perchlorates, where our DFT code's match a calculation with all the electrons."}, "notes": ["A Bader charge is not an oxidation state: in a salt it's usually smaller, and in an alloy it also counts how the atoms share the space.", "Our own script averages the atoms' charges, and gives any maximum of the density on a bond between two like atoms of a non-metal or metalloid to those atoms.", "Electrons between the atoms, as in an electride, count as an atom's unless the density has a maximum there.", "The values leave out spin–orbit coupling.", "The remaining notes are on the crystal's structure and ground state.", "A partly filled 5f shell has several states in r²SCAN, and a calculation can end in one that is up to 0.1 eV per atom above the lowest, with another gap and another ranking of the magnetic orders. In our tests, r²SCAN's volumes for metals with moments on uranium, plutonium or americium ran from 6% too small to 15% too large.", "The ground state's moments on neptunium are the spins alone, without the orbital moments that spin–orbit coupling brings. The real moments on neptunium, and their order, may be quite different, and in many such metals they vanish.", "DFT can miss strong correlation in the 5f bands of neptunium, so the real states at the Fermi level may be quite different.", "r²SCAN can give a metal moments that are too large, or that the real one lacks, and can choose the wrong order."], "caution": "The crystal's structure or ground state is in some doubt; see the notes after the results.", "structure": {"cell": {"a": 3.367, "c": 6.959}, "sites": [["Gd", "1a", 0, 0, 0], ["Np", "1b", 0, 0, 0.5], ["Ru", "2h", 0.5, 0.5, 0.2777]], "relaxed_in": "r²SCAN", "starting_structure": "a calculated one from the Open Quantum Materials Database"}, "values": {"mean_charges_e": {"Gd": 1.32, "Np": 1.0, "Ru": -1.16}, "mean_basin_volumes_Å3": {"Gd": 17.2, "Np": 18.5, "Ru": 21.6}}, "ground_state": {"method": "r²SCAN", "program": "our DFT code", "energy_above_hull_meV_per_atom": 73, "magnetic_order": "ferrimagnetic"}, "notes_on_the_results": {"notes": ["The remaining notes are on the crystal's structure and ground state.", "Learned potentials relaxed some other structures of this formula and put them higher, and DFT didn't calculate them, so one may still be lower."]}, "run_times": {"this_property": ["Our DFT code, r²SCAN single point with Bader charges (4 atoms, 2,700 k-points, spin-polarised): 3.0 min on 4 vCPUs (Intel Xeon)."]}}